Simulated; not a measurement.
{"formula": "TlAgSe", "space_group": "Pnma", "property": "point defect", "of": {"defect": "Ag vacancy"}, "method": {"name": "r²SCAN supercell at one k-point, searched from several starting structures in PBEsol, corrected for its size, and set against HSE06's band edges", "program": "VASP 6.6.1, with our DFT code for the band edges and the permittivity, and pydefect 0.10.1 for the correction"}, "notes": ["Charges from +1 to −1 were calculated, in a supercell of 48 atoms whose images lie 11.3 Å apart. There, at one mean-value k-point, away from Γ, VASP relaxed six defect structures with PBEsol, and then, with r²SCAN, the best at each charge that the defect held. A relaxation stops, often at its first step in the second functional, once it is predicted to gain under 4 meV more in the first or 8 meV in the second, and that gain is counted. One that runs out of steps may have up to 50 meV left. The size correction (after Kumagai and Oba) uses a static permittivity of 34 to 53 by axis.", "The remaining notes are on the crystal's structure and ground state.", "r²SCAN puts Cu's and Ag's filled d levels too high, so such a compound's gap is typically 0.6 to 1.1 eV too narrow, and can close.", "With spin–orbit coupling a gap in r²SCAN is usually too narrow, so it needn't be nearer the real one than the gap without."], "caution": "Some of these results are doubtful; see the notes after them.", "structure": {"cell": {"a": 8.419, "b": 4.67, "c": 7.559}, "sites": [["Tl", "4c", 0.0035, 0.25, 0.181], ["Ag", "4c", 0.3268, 0.25, 0.9155], ["Se", "4c", 0.1812, 0.25, 0.6016]], "relaxed_in": "r²SCAN", "starting_structure": "a calculated one from the Materials Project"}, "values": {"stable_charges": null, "transition_levels": null, "formation_energy_with_fermi_level_at_valence_band_top_eV": null, "formation_energy_with_fermi_level_in_mid_gap_eV": null}, "ground_state": {"method": "r²SCAN", "program": "our DFT code", "energy_above_hull_meV_per_atom": 0, "magnetic_order": "none"}, "notes_on_the_results": {"notes": ["The band edges are HSE06's, by our DFT code, 1.2 eV apart. Aligned by the mean electrostatic potential, HSE06's valence-band top lies 0.26 eV below r²SCAN's, and its conduction-band bottom level with r²SCAN's, whose gap is 0.90 eV with the supercell's settings. These values leave out spin–orbit coupling, which narrows the ground state's gap by 0.16 eV. Unless it is said below, a deep level stays put while those edges move, so its depth changes by that edge's shift.", "The defect's levels aren't settled, since at a charge of +1 and 0 the whole cell rearranged. Started from the same rearrangement, the perfect supercell gains nothing that matters in PBEsol, so the rearrangement is the defect's own, and reaches too far for this cell.", "The study goes on without counting those runs of the defect, so none of the numbers below is settled. That leaves no calculated state at a charge of +1 and 0, though one there may be stable. It may lie far lower, so any formation energy below may be far too high, and any charge beyond those that were calculated is a guess. As the Fermi level rises through the gap, the defect's charge goes from 0 to −1. (0/−1) isn't settled: at a charge of 0, a state that holds its hole may be missing. It isn't known whether the defect can turn positive.", "At a charge of −1, its 4 nearest Se (at first 2.67 to 2.99 Å away) move about 0.05 Å outwards.", "Formation energy, not settled: 0.00 eV with the Fermi level in mid-gap (0.57 eV or less at the valence-band top and −0.57 eV at the conduction-band bottom), under the conditions of growth that favour the defect most, with a chemical potential, counted from the element at 0 K, of −0.19 eV for Ag, in equilibrium with solid TlSe from the Materials Project. Under the conditions that favour it least, it costs 0.19 eV more. Where the energy is below zero, the defect would form until it had moved the Fermi level.", "At a charge of +1 and 0 at least one starting structure didn't settle, or rearranged the whole cell, and is left out.", "These further numbers aren't settled. With a calculated band mass of 0.72 free-electron masses, a hydrogen-like model would bind the hole at a charge of 0 by under 0.01 eV.", "Another form of this crystal is 1 meV per atom lower, so this one may be unstable to a distortion that this supercell can't hold."], "on_the_method": {"known_error": "This sort of defect wasn't checked systematically, but donors' levels deeper than 0.1 eV were 0.4 eV from measured ones on average, and anion vacancies' 0.6 eV; formation energies were 0.5 eV off for Schottky and Frenkel pairs, nearly all in halides, and a like calculation of neutral oxygen vacancies was 0.8 eV off."}}, "run_times": {"this_property": ["Our DFT code, r²SCAN single point (12 atoms, 45 k-points): 6 s on 4 vCPUs (AMD EPYC).", "Our DFT code, HSE06 single point with band energies (12 atoms, 54 k-points, bands at 6 k-points): 3.2 min on 16 vCPUs (AMD EPYC).", "Our DFT code, HSE06 single point (12 atoms, 54 k-points): 96 s on 16 vCPUs (AMD EPYC).", "Our DFT code, r²SCAN single point with band energies (12 atoms, 72 k-points, bands at 4 k-points): 17 s on 4 vCPUs (AMD EPYC).", "Our DFT code, r²SCAN DFPT Γ-point phonons, permittivity and Born charges with their ground state (12 atoms, 90 k-points, 360-point k-mesh for the density and further k-points of its own for the field's response): 2.5 min on 16 vCPUs (AMD EPYC).", "Our DFT code, r²SCAN DFPT Γ-point phonons with their ground state (12 atoms, 320 k-points): 2.4 min on 16 vCPUs (AMD EPYC).", "pydefect, finite-size charge corrections, 5 runs: 2 s each on 4 vCPUs (AMD EPYC), summing to 10 s.", "Its runs, timed or not, include those on the perfect crystal, and any on an element, but not those behind its hull of competing phases."]}}